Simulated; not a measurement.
{"formula": "HgCdS2", "space_group": "Pmn2_1", "property": "point defect", "of": {"defect": "La on Hg's site"}, "method": {"name": "r²SCAN+rVV10 supercell at one k-point, searched from several starting structures in PBEsol, corrected for its size, and set against HSE06's band edges", "program": "VASP 6.6.1, with our DFT code for the band edges and the permittivity, and pydefect 0.10.1 for the correction", "known_error": "Twenty donors' levels were 0.15 eV from measured ones on average, but the seven deeper than 0.1 eV were 0.4 off and the worst 1.4; formation energies were 0.5 eV off for Schottky and Frenkel pairs, nearly all in halides, and a like calculation of neutral oxygen vacancies was 0.8 eV off."}, "notes": ["Charges from +1 to −1 were calculated, in a supercell of 48 atoms whose images lie 9.9 Å apart. There, at one mean-value k-point, away from Γ, VASP relaxed nine defect structures with PBEsol, and then, with r²SCAN+rVV10, the best at each charge that the defect held. A relaxation stops, often at its first step in the second functional, once it is predicted to gain under 4 meV more in the first or 8 meV in the second, and that gain is counted. One that runs out of steps may have up to 50 meV left. The size correction (after Kumagai and Oba) uses a static permittivity of 12.4 to 14.1 by axis.", "Only the nearest neighbours are listed, so longer bonds may be left out.", "The remaining notes are on the crystal's structure and ground state.", "Without spin–orbit coupling, a narrow gap in r²SCAN+rVV10 of a compound of Sb, Te, Hg or Tl can be too wide as well as too narrow."], "values": {"host_band_gap_eV": 1.24, "stable_charges": [1, 0], "transition_levels": [{"charges": "+1/0", "above_valence_band_eV": 1.23, "below_conduction_band_eV": 0.01, "kind": "shallow donor"}], "formation_energy_with_fermi_level_at_valence_band_top_eV": {"+1": 0.11, "0": 1.34, "-1": 3.22}, "formation_energy_with_fermi_level_in_mid_gap_eV": 0.73, "growth_for_these_energies": {"favours_the_defect": "most", "chemical_potentials_from_elements_at_0_K_eV": {"La": -5.62, "Hg": 0.0}, "in_equilibrium_with": ["the phases into which the crystal would decompose, in its place", "elemental Hg", "solid CdS from the Materials Project", "solid La₂S₃ from the Materials Project"]}}, "structure": {"cell": {"a": 4.162, "b": 7.18, "c": 6.78}, "sites": [["Hg", "2a", 0, 0.0849, 0], ["Cd", "2a", 0, 0.4174, 0.4981], ["S", "2a", 0, 0.0846, 0.6222], ["S", "2a", 0, 0.4207, 0.1242]], "relaxed_in": "r²SCAN+rVV10", "starting_structure": "a calculated one from the Alexandria database"}, "ground_state": {"method": "r²SCAN+rVV10", "program": "our DFT code", "energy_above_hull_meV_per_atom": 25, "magnetic_order": "none"}, "notes_on_the_results": {"notes": ["Aligned by the mean electrostatic potential, HSE06's valence-band top lies 0.35 eV below r²SCAN+rVV10's, and its conduction-band bottom 0.29 eV above r²SCAN+rVV10's, whose gap is 0.61 eV with the supercell's settings. These values leave out spin–orbit coupling, which narrows the ground state's gap by 0.02 eV. Unless it is said below, a deep level stays put while those edges move, so its depth changes by that edge's shift.", "The level (+1/0) is shallow: no deeper state of its electron was found by a search that began in PBEsol, and a hydrogen-like model with a calculated band mass of 0.11 free-electron masses binds it by under 0.01 eV. No negative state was found to be stable in the gap (though the crossing (+1/−1) lies only 0.31 eV inside the conduction band).", "At a charge of +1, it has 4 S at 2.75 to 2.78 Å, where Hg had 4 S at 2.55 Å.", "At a charge of −1 it or the atoms near it can rearrange, but the best such structure that was found misses being stable by 0.64 eV where it comes nearest: it has 6 S at 2.77 to 3.08 Å, where Hg had 4 S at 2.55 Å, and lies 0.8 Å off the site, and one S atom has moved 1.4 Å towards the defect's site.", "These energies put the crystal 25 meV per atom above its competing phases of other formulas, which is within the functional's error, so it is taken as level with them, which narrows the chemical potentials' range or fixes them.", "Where La has a partly filled d or f shell, its levels are less sure, since r²SCAN misplaces such a shell. At a charge of −1 the extra electrons spread widely from each of the search's usual starting structures that settled in PBEsol, whose conduction band lies too low. So four distorted starting structures were relaxed again at a k-point where that band lies 0.94 eV higher. The lowest structure that kept those electrons localised was relaxed in r²SCAN+rVV10 at the usual k-point, and kept them there too."]}, "run_times": {"this_property": ["Our DFT code, r²SCAN single point, 2 runs (8 atoms): 9 s (54 k-points) and 19 s (180 k-points) on 4 vCPUs (AMD EPYC).", "Our DFT code, r²SCAN single point with band energies (8 atoms, 128 k-points, bands at 142 k-points): 17 s on 16 vCPUs (AMD EPYC).", "Our DFT code, r²SCAN single point with band energies, 2 runs (8 atoms, bands at 4 k-points): 15 s (108 k-points) and 17 s (128 k-points) on 4 vCPUs (AMD EPYC).", "Our DFT code, HSE06 single point (8 atoms, 108 k-points): 58 s on 16 vCPUs (AMD EPYC).", "Our DFT code, r²SCAN DFPT Γ-point phonons, permittivity and Born charges with their ground state (8 atoms, 180 k-points, further k-points of its own for the field's response): 65 s on 16 vCPUs (AMD EPYC).", "pydefect, finite-size charge corrections, 9 runs: 1 to 2 s each on 4 vCPUs (AMD EPYC), summing to 15 s.", "Its runs, timed or not, include those on the perfect crystal, and any on an element, but not those behind its hull of competing phases."]}}